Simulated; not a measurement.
{"formula": "BiAl(BO3)2", "space_group": "C2", "property": "piezoelectric response", "method": {"name": "r²SCAN, from the Berry phases and stresses of strained cells, the Born charges and the vibrations at Γ, at 0 K", "program": "dft", "known_error": "In our tests of r²SCAN on three crystals like wurtzite, d₃₃ was 2 to 20% from the measured one, and a soft crystal's coefficients, or those whose electrons' and atoms' parts largely cancel, can be much further off."}, "notes": ["The coefficients are the independent ones of one domain, in Voigt's notation, with x along a and y in the plane of a and b. e is for a held strain, and d for a free crystal. Both change sign in the inverted crystal.", "The values leave out spin–orbit coupling.", "The remaining notes are on the crystal's structure and ground state.", "With spin–orbit coupling a gap in r²SCAN is usually too narrow, so it needn't be nearer the real one than the gap without."], "caution": "Some of these results are doubtful; see the notes after them.", "values": {"largest_longitudinal_e_C_per_m2": 1.22, "largest_longitudinal_d_pC_per_N": null, "largest_shear_d_pC_per_N": null, "size_of_hydrostatic_d_pC_per_N": null, "largest_longitudinal_g_mV_m_per_N": null, "largest_thickness_coupling_k2_percent": 26.1, "largest_shear_thickness_coupling_k2_percent": 26.4, "largest_clamped_film_e31f_C_per_m2": 0.96, "largest_harvesting_figure_GPa": 13.0, "e_C_per_m2": {"e14": -0.04, "e16": -0.9, "e21": -0.94, "e22": -0.57, "e23": -0.36, "e25": 0.31, "e34": -0.38, "e36": 0.11}, "d_pC_per_N": null, "elastic_constants_GPa": {"C11": 137, "C12": 34.2, "C13": 54.2, "C22": 23.9, "C23": -0.6, "C33": 89.6, "C44": 7.3, "C55": 67.2, "C66": 36.7, "C15": -53.9, "C25": 8.1, "C35": -50.9, "C46": -3.6}}, "structure": {"cell": {"a": 7.521, "b": 5.416, "c": 6.883, "beta": 105.89}, "sites": [["Bi", "2a", 0, 0, 0], ["Al", "2b", 0, 0.7325, 0.5], ["B", "4c", 0.2474, 0.5785, 0.2807], ["O", "4c", 0.1011, 0.9245, 0.7102], ["O", "4c", 0.1571, 0.5525, 0.4228], ["O", "4c", 0.2059, 0.7332, 0.1169]], "relaxed_in": "r²SCAN", "starting_structure": "a calculated one, made by putting other elements into a structure from the Materials Project or the Crystallography Open Database and relaxing it with the learned potential PET-OMat"}, "ground_state": {"method": "r²SCAN", "program": "dft", "energy_above_hull_meV_per_atom": 26, "magnetic_order": "none"}, "notes_on_the_results": {"notes": ["Strain coefficients, for a free crystal, as calculated but too unsure to count: d₁₄ = −18.1, d₁₆ = −26.4, d₂₁ = 17.6, d₂₂ = −57.6, d₂₃ = −0.9, d₂₅ = 25.0, d₃₄ = −52.6 and d₃₆ = −2.2 pC/N.", "The longitudinal e is largest in size along (x, y, z) = (−0.74, 0.65, 0.17), at −1.22 C/m². Of that, +0.33 comes from the electrons with the atoms held, and −1.55 from the atoms' shifts.", "A plate's most nearly longitudinal thickness vibration has a coupling k² of up to 26.1%, with the plate's normal along (x, y, z) = (0.05, 0.94, 0.34). Along it, the static permittivity with the cell held is 5.0, and the stiffness against stretching is 23 GPa. A shear thickness vibration's k² is up to 26.4%, with the normal along (x, y, z) = (0.35, 0.00, 0.94). Its motion is along (x, y, z) = (0.00, 1.00, 0.00), with an e of 0.42 C/m² in size and a stiffness at zero field of 8.6 GPa. The static permittivity along that normal is 6.4.", "In a film that its substrate holds in the plane, the transverse coefficient e₃₁,f, which is the charge on its faces for a stretch in the plane, is up to 0.96 C/m² in size, with the film's normal along (x, y, z) = (0.56, 0.72, 0.40). With that normal, e₃₁,f is −0.96 C/m² for a stretch along (x, y, z) = (−0.66, 0.10, 0.74), against +0.09 for one across that. Of the −0.96, −0.04 comes from the electrons with the atoms held, and −0.92 from the atoms' shifts, to which the vibration at 134 cm⁻¹ (58% O, 24% Bi and 14% Al, by kinetic energy) gives −0.55. The harvesting figure e₃₁,f²/ε is up to 13.0 GPa, with the normal along (x, y, z) = (0.55, 0.73, 0.39), where e₃₁,f is 0.95 C/m² in size and the film's relative permittivity is 7.9.", "The strain coefficients d are too unsure to count one by one, since together they would change by more than a quarter with C₁₁, C₂₂, … C₆₆ each 1 GPa stiffer and the vibrations stiffer by their likely error. Most of that change comes from the elastic constants. So stiffened, the largest longitudinal d would be 39.3 pC/N, a plate's largest voltage coefficient g would be 646 mV m/N and the largest shear coefficient would be 40.0 pC/N. The hydrostatic coefficient is too unsure to count as a result, since a small error in the forces would change it by more than a quarter. The least principal strain coefficient for a field along the polar axis is too unsure to count as a result, since a small error in the forces would change it by more than a quarter.", "Those oversensitive figures came out as follows: the largest longitudinal d 57.6 pC/N, a plate's largest g 862.5 mV m/N, the largest shear coefficient 59.7 pC/N, the hydrostatic coefficient 40.8 pC/N and the least principal strain coefficient −23.9 pC/N.", "The remaining notes are on the crystal's structure and ground state.", "Without spin–orbit coupling, a wide gap in r²SCAN of an oxide of Bi is typically within about 10% of the measured edge of absorption."]}, "run_times": {"this_property": ["r²SCAN DFPT Γ-point phonons, permittivity and Born charges with their ground state (10 atoms, 75 k-points, further k-points of its own for the field's response): 13 s on 16 vCPUs (AMD EPYC).", "r²SCAN single point with Berry-phase polarisation, 9 runs (10 atoms, 144 k-points): 13 to 38 s each on 4 vCPUs, summing to 3.9 min.", "Together these used 19 vCPU-minutes."]}}